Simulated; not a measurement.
{"formula": "Li2RuCdH6", "space_group": "Cm", "property": "relaxed structure and formation energy", "method": {"name": "r²SCAN", "program": "dft", "known_error": "On compounds other than oxides and halides in our tests, it missed measured formation enthalpies by 0.06 eV per atom and volumes by 1.6% on average. Its competing phases and elements may have used any of our builds. Put on one zero, their energies agreed within 0.13 meV per atom in nine of ten, but about one magnetic run in fifty ended in another state."}, "notes": ["The hull is built from a list of measured and predicted phases of these elements, in the same method. Most of those were relaxed by a learned potential and then loosely by DFT, which in a few left the potential's cell as it was.", "In our tests the cohesive energies of 22 transition metals missed by 0.4 eV per atom on average, and a compound carries its elements' errors in proportion.", "The formation energy leaves out zero-point energy, which matters with so much hydrogen.", "A label such as H1 counts that element's sites, in the structure's order.", "The formation energy is relative to bcc Li, hcp Ru, hcp Cd and H₂ molecules.", "Our list of phases has no other structure of this formula, so none was compared.", "The gap in r²SCAN is typically 20 to 30% too narrow, by our tests."], "values": {"formation_energy_eV_per_atom": -0.272, "energy_above_hull_meV_per_atom": 15, "cohesive_energy_eV_per_atom": 2.73, "band_gap_eV": 2.81, "gap_is_direct": false, "least_direct_gap_eV": 3.3, "density_g_per_cm3": 2.89, "volume_Å3_per_atom": 13.39, "magnetic_order": "none", "dimensions_of_bonding": 3, "is_polar": true, "nearest_neighbours_Å": {"Ru–H": 1.69, "Li–H": 1.93, "Cd–H": 2.12}, "neighbours": {"Li": "6 H at 1.93 to 2.36 Å", "Ru": "6 H (1 at 1.69, 3 at 1.70 and 2 at 1.71 Å), 4 Li (2 at 2.58 and 2 at 2.59 Å) and 2 Cd at 2.62 and 2.63 Å [RuH₆ octahedron, angles 81 to 105°]", "Cd": "5 H (2 at 2.12, 2 at 2.13 and 1 at 2.57 Å) and 2 Ru at 2.62 and 2.63 Å (Ru–Cd–Ru 170°)", "H1": "1 Ru at 1.69 Å and 2 Li at 1.93 Å", "H2": "1 Ru at 1.70 Å, 2 Li at 1.97 Å and 1 Cd at 2.57 Å", "H3": "1 Ru at 1.70 Å, 2 Li at 2.02 and 2.36 Å and 1 Cd at 2.13 Å", "H4": "1 Ru at 1.71 Å, 2 Li at 2.00 and 2.13 Å and 1 Cd at 2.12 Å"}, "shortest_distances_of_other_pairs_Å": {"Li–Cd": 3.28, "Li–Li": 3.4}, "lowest_mixture_of_other_formulas": [{"formula": "Li3RuH7", "space_group": "P4_2/mnm", "share_of_atoms": 0.733, "formation_energy_eV_per_atom": -0.385, "structure_is_by_analogy": true}, {"formula": "RuCd2H6", "space_group": "R-3", "share_of_atoms": 0.2, "formation_energy_eV_per_atom": -0.02, "structure_is_from": "our own calculations"}, {"formula": "RuCd13", "space_group": "C2/m", "share_of_atoms": 0.06, "formation_energy_eV_per_atom": -0.004, "structure_is_by_analogy": true}, {"formula": "Ru", "share_of_atoms": 0.007}], "energy_above_that_mixture_meV_per_atom": 15}, "structure": {"cell": {"a": 6.802, "b": 7.788, "c": 5.23, "beta": 104.77}, "sites": [["Li", "4b", 0, 0.2472, 0], ["Ru", "2a", 0.2514, 0, 0.9943], ["Cd", "2a", 0.2868, 0, 0.5062], ["H", "2a", 0.0101, 0, 0.0269], ["H", "2a", 0.5004, 0, 0.9885], ["H", "4b", 0.1738, 0.1586, 0.768], ["H", "4b", 0.3019, 0.1736, 0.1995]], "relaxed_in": "r²SCAN", "before_relaxation": {"source": "a calculated one from the Alexandria database", "space_group": "P1", "cell": {"a": 4.851, "b": 4.937, "c": 4.962, "alpha": 115.37, "beta": 104.11, "gamma": 104}, "sites": [["Li", "1a", 0, 0, 0], ["Li", "1a", 0.4017, 0.6102, 0.0996], ["Ru", "1a", 0.3772, 0.8103, 0.6702], ["Cd", "1a", 0.6164, 0.3295, 0.5929], ["H", "1a", 0.0895, 0.6031, 0.7425], ["H", "1a", 0.1114, 0.7735, 0.3518], ["H", "1a", 0.2799, 0.4367, 0.3569], ["H", "1a", 0.3077, 0.143, 0.8597], ["H", "1a", 0.6263, 0.9581, 0.0591], ["H", "1a", 0.6913, 0.9346, 0.5929]]}}, "notes_on_the_results": {"notes": ["DFT reaches this structure both by itself and after a learned potential has taken the relaxation's first steps. No distortion of lower symmetry was looked for, except any that an order of spins or orbitals brings, so the crystal may be unstable against one.", "The crystal's relaxation began in space group P1 with 10 atoms in the primitive cell, and ended within 0.03 Å of the higher symmetry of space group Cm.", "Through its 6 H, Li shares faces with 2 Ru, edges with 2 Li and 1 Cd, and corners with 2 Li (Li–H–Li 172 to 176°) and 3 Cd. Through its 6 H, Ru shares faces with 4 Li and 1 Cd, and an edge with 1 Cd. Through its 5 H, Cd shares a face with 1 Ru, edges with 2 Li and 1 Ru, and corners with 6 Li.", "No moments survive from a start with parallel spins.", "The band gap is indirect, from Γ to the zone-boundary point k = (1, 0, −0.5). The least direct gap lies at the zone-boundary point k = (0.5, 0.5, −0.5). Here k is in the reciprocal axes of the conventional cell."]}, "run_times": {"relaxation_and_ground_state": ["The learned potential PET-MAD, first guess at the structure, which DFT may not use (10 atoms): 13 s on 4 vCPUs (AMD EPYC).", "r²SCAN single point, 2 runs (10 atoms, 5×5×5 k-mesh, spin-polarised): 24 to 25 s each on 4 vCPUs (Intel Xeon).", "r²SCAN relaxation, 5 runs (10 atoms): from 5 s (75 k-points, 2 steps) to 34 s (120 k-points, 20 steps) on 16 vCPUs (Intel Xeon), summing to 92 s.", "r²SCAN relaxation (10 atoms, 4×4×4 k-mesh, 7 steps): 23 s on 4 vCPUs (Intel Xeon).", "r²SCAN single point with band energies (10 atoms, 75 k-points, bands at 245 k-points): 8 s on 16 vCPUs (Intel Xeon).", "r²SCAN single point with band energies (10 atoms, 75 k-points, bands at 43 k-points): 13 s on 4 vCPUs (Intel Xeon).", "Together these used 33 vCPU-minutes."]}}